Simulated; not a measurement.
{"formula": "Bi8AuAsCl9", "space_group": "P2_1/c", "property": "Bader charges", "method": {"name": "r²SCAN+rVV10, with Bader's analysis of the density", "program": "our DFT code", "known_error": "In our tests on over 100 crystals, our DFT code's and VASP's mean charges of an element differed by 0.01 e in the median, and by about 0.3 e at most, in perchlorates, where our DFT code's match a calculation with all the electrons."}, "notes": ["Sites are numbered by element in the order of the structure's list, and are given only where an element's atoms differ by 0.05 e or more.", "A Bader charge is not an oxidation state: in a salt it's usually smaller, and in an alloy it also counts how the atoms share the space.", "Our own script averages the atoms' charges, and gives any maximum of the density on a bond between two like atoms of a non-metal or metalloid to those atoms.", "The values leave out spin–orbit coupling.", "The remaining notes are on the crystal's structure and ground state.", "Without spin–orbit coupling, the gap in r²SCAN+rVV10 of a compound of Pb, Bi or Po can be far wider than the real one, as it is in PbTe and Bi₂Te₃.", "With spin–orbit coupling a gap in r²SCAN+rVV10 is usually too narrow, so it needn't be nearer the real one than the gap without."], "caution": "The crystal's structure or ground state is in some doubt; see the notes after the results.", "structure": {"cell": {"a": 10.275, "b": 14.847, "c": 14.122, "beta": 93.79}, "sites": [["Bi", "4e", 0.0323, 0.1392, 0.1892], ["Bi", "4e", 0.053, 0.6414, 0.6834], ["Bi", "4e", 0.2177, 0.0505, 0.5253], ["Bi", "4e", 0.3027, 0.6512, 0.975], ["Bi", "4e", 0.3245, 0.0141, 0.0443], ["Bi", "4e", 0.3815, 0.5706, 0.1788], ["Bi", "4e", 0.4102, 0.1878, 0.4313], ["Bi", "4e", 0.4507, 0.139, 0.6516], ["Au", "4e", 0.3652, 0.0061, 0.3656], ["As", "4e", 0.2123, 0.0052, 0.2146], ["Cl", "4e", 0.0121, 0.6277, 0.1279], ["Cl", "4e", 0.0222, 0.6366, 0.871], ["Cl", "4e", 0.1475, 0.0078, 0.8243], ["Cl", "4e", 0.1684, 0.1672, 0.0141], ["Cl", "4e", 0.1699, 0.6462, 0.5084], ["Cl", "4e", 0.2207, 0.2491, 0.758], ["Cl", "4e", 0.2585, 0.7406, 0.7486], ["Cl", "4e", 0.4961, 0.1027, 0.8761], ["Cl", "4e", 0.4955, 0.1323, 0.1203]], "relaxed_in": "r²SCAN+rVV10", "starting_structure": "a calculated one from the Materials Project"}, "values": {"mean_charges_e": {"Bi": 0.87, "Au": -0.59, "As": -0.45, "Cl": -0.66}, "charges_of_unlike_sites_e": {"Bi1": 1.42, "Bi2": 1.45, "Bi3": 0.51, "Bi4": 0.54, "Bi5": 1.44, "Bi6": 0.56, "Bi7": 0.52, "Bi8": 0.55}, "mean_basin_volumes_Å3": {"Bi": 27.4, "Au": 25.8, "As": 25.9, "Cl": 29.5}}, "ground_state": {"method": "r²SCAN+rVV10", "program": "our DFT code", "energy_above_hull_meV_per_atom": 0, "magnetic_order": "none"}, "notes_on_the_results": {"notes": ["The remaining notes are on the crystal's structure and ground state.", "The ground state's band edges weren't searched for again with spin–orbit coupling, so its gap with that may be too wide."]}, "run_times": {"this_property": ["Our DFT code, r²SCAN+rVV10 single point with Bader charges (76 atoms, 24 k-points): 3.9 min on 16 vCPUs (Intel Xeon)."]}}